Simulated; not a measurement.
{"formula": "C16H14N2O", "space_group": "P2_1/m", "property": "spin–orbit splittings at the band edges", "method": {"name": "r²SCAN with spin–orbit coupling", "program": "dft", "known_error": "In our tests on 11 semiconductors with no atom heavier than tellurium, r²SCAN's split-off energies were typically 5% under the measured ones (in Carrier and Wei, arXiv:cond-mat/0403409), while its gaps are usually too narrow, and its spin splittings have had only one test against measurement (Sakano et al., arXiv:1205.3005)."}, "notes": ["The bands, and so the gap, were made self-consistent with spin–orbit coupling, with no atom moved.", "The crystal has an inversion, which with time reversal keeps every level twofold, so no band's spins are split.", "Coordinates of k are in the reciprocal axes of the conventional cell."], "caution": "The crystal's structure or ground state is in some doubt; see the notes after the results.", "values": {"r²SCAN_gap_without_the_coupling_eV": 1.65, "r²SCAN_gap_with_the_coupling_eV": 1.66, "valence_top_at": "near k = (0.5, 0, −0.08)", "conduction_bottom_at": "Γ", "valence_spin_splitting_meV": 0, "valence_spin_splitting_coefficient_α_eV_Å": 0, "conduction_spin_splitting_meV": 0, "conduction_spin_splitting_coefficient_α_eV_Å": 0}, "structure": {"cell": {"a": 8.9, "b": 6.711, "c": 10.368, "beta": 97.2}, "sites": [["C", "2e", 0.0113, 0.25, 0.0566], ["C", "2e", 0.0317, 0.25, 0.3], ["C", "2e", 0.0419, 0.25, 0.828], ["C", "2e", 0.1057, 0.25, 0.9579], ["C", "2e", 0.2483, 0.25, 0.1688], ["C", "2e", 0.2609, 0.25, 0.0232], ["C", "2e", 0.3927, 0.25, 0.8473], ["C", "2e", 0.3868, 0.25, 0.5779], ["C", "2e", 0.7941, 0.25, 0.8984], ["C", "2e", 0.8112, 0.25, 0.6587], ["C", "2e", 0.8555, 0.25, 0.0287], ["C", "2e", 0.8846, 0.25, 0.7973], ["C", "4f", 0.3967, 0.0697, 0.7806], ["C", "4f", 0.3925, 0.071, 0.6462], ["H", "2e", 0.1241, 0.25, 0.3795], ["H", "2e", 0.1134, 0.25, 0.7508], ["H", "2e", 0.3826, 0.25, 0.4729], ["H", "2e", 0.672, 0.25, 0.8742], ["H", "2e", 0.7833, 0.25, 0.1052], ["H", "2e", 0.8955, 0.25, 0.5907], ["H", "4f", 0.0385, 0.6174, 0.6934], ["H", "4f", 0.2616, 0.6192, 0.361], ["H", "4f", 0.3962, 0.5694, 0.595], ["H", "4f", 0.4071, 0.5684, 0.835], ["O", "2e", 0.351, 0.25, 0.2578], ["N", "2e", 0.0964, 0.25, 0.1794], ["N", "2e", 0.3905, 0.25, 0.9829]], "relaxed_in": "r²SCAN+rVV10", "starting_structure": "a measured one from the Crystallography Open Database"}, "ground_state": {"method": "r²SCAN+rVV10", "program": "dft", "energy_above_hull_meV_per_atom": 185, "magnetic_order": "none"}, "notes_on_the_results": {"notes": ["Without the coupling, neither edge is a threefold level that lies clear of the other bands, so no split-off energy is given.", "The remaining notes are on the crystal's structure and ground state.", "In our tests on crystals of molecules, so narrow a gap in r²SCAN+rVV10 was typically 25 to 40% narrower than HSE06's, which may itself be too narrow."]}, "run_times": {"this_property": ["r²SCAN single point, 2 runs (66 atoms): 4 s (18 k-points) and 12 s (72 k-points) on 16 vCPUs (AMD EPYC).", "r²SCAN single point with band energies, 2 runs (66 atoms, 18 k-points): 8 s (bands at 21 k-points) and 18 s (bands at 69 k-points) on 16 vCPUs (AMD EPYC).", "r²SCAN+SOC single point with band energies (66 atoms, 18 k-points, with a search for the band edges over many further k-points): 22 s on 16 vCPUs (AMD EPYC).", "Together these used 17 vCPU-minutes."]}}